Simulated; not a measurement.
{"title": "Co-reactant's ligand exchange, on α-cristobalite SiO₂(101) with 4.9 single silanols per nm²: first ZrCp(NMe₂)₃ binds at O–H and loses NMe₂ as HNMe₂; and in this step NH₃ replaces the grafted group's Cp with NH₂, releasing CpH", "sort": "co-reactant's ligand exchange", "process": "Steps of this sort occur in a co-reactant's half-cycle of atomic layer deposition. These molecules and this surface are one of many combinations that were calculated for comparison, and need not be a working process.", "equation": "O–Zr(C₅H₅)(NMe₂)₂* + NH₃ → O–Zr(NH₂)(NMe₂)₂* + CpH", "notation": "A star marks what is bound to the surface. The atoms before a grafted atom count the surface's hydrogens that its ligands have taken, and it may be bonded to more. Cp is cyclopentadienyl and NMe₂ is dimethylamido.", "surface": "α-cristobalite SiO₂(101) with 4.9 single silanols per nm², carrying the product of O–H* + ZrCp(NMe₂)₃ → O–Zr(C₅H₅)(NMe₂)₂* + HNMe₂. Its Zr atom is bonded to one O of the face's own", "molecules": ["ZrCp(NMe₂)₃, (cyclopentadienyl)tris(dimethylamido)zirconium", "NH₃, ammonia", "CpH, cyclopentadiene"], "series": [{"series": "on α-cristobalite SiO₂(101) with 4.9 single silanols per nm²: first M(C₅H₅)(NMe₂)₃ binds at O–H and loses NMe₂ as HNMe₂; and in this step NH₃ replaces the grafted group's Cp with NH₂, releasing CpH", "what_changes": "the central atom M", "here": "Zr"}, {"series": "on α-cristobalite SiO₂(101) with 4.9 single silanols per nm²: first ZrCp(NMe₂)₃ binds at O–H and loses NMe₂ as HNMe₂; and in this step NH₃ replaces the grafted group's L with NH₂, releasing HL", "what_changes": "which ligand L reacts", "here": "Cp"}, {"series": "on α-cristobalite SiO₂(101) with 4.9 single silanols per nm²: first ZrCp(NMe₂)₃ binds at O–H and loses NMe₂ as HNMe₂; and in this step HY replaces the grafted group's Cp with Y, releasing CpH", "what_changes": "the molecule HY", "here": "NH₃"}], "method": {"slab": "The slab was cut from the bulk crystal, with two sheets of tetrahedra. Its lowest layers are held at the bulk's places, and their cut bonds are capped with H. Its top was annealed with the learned potential PET-MAD-S 1.6, and r²SCAN+rVV10 then chose among several forms. The cell has r²SCAN+rVV10's own lattice constants. For this record DFT relaxed all but the 40 held atoms of the slab's 140 (ZrSi₃₂C₉H₃₂N₂O₆₄), in a periodic cell of 12.86 by 12.86 Å at 99° (1.63 nm²) that is 25 Å high. Any DFT that went into making the slab beforehand, as for its lattice constants, was done in our DFT code, another plane-wave PAW code.", "dft": "Plane-wave PAW DFT in VASP 6.6.1, with a cutoff of 500 eV, the Γ point alone, Gaussian smearing of 0.01 eV and a dipole correction. Each gas is one molecule in a box, at the same cutoff. The PAW datasets are VASP's C_GW_new, H_GW, N_GW_new, O_GW_new, Si and Zr_sv_GW, whose projectors are applied in real space on slabs. Structures were converged on r²SCAN+rVV10's own forces, to 0.03 eV/Å unless a doubt says otherwise, by our optimiser, in which a learned potential only chooses the next point, or for some of this step's minima by a preconditioned L-BFGS on DFT's forces alone. Each energy is then a single point from a fresh start, with its total moment held at a whole number. Where a closed shell on a slab had orbitals that polarise easily, or a narrow gap, a start with opposed moments was tried too, and a triplet if that won, if the gap was narrow or, in r²SCAN+rVV10, if one atom had filled and empty levels close together. A molecule with a small gap was tried at other total moments. Other methods began from r²SCAN+rVV10's moments, and on a slab kept an open shell's total. The lowest state is given, and that search can miss a lower one. The values in HSE06-D3(BJ), rev-vdW-DF2 and RPBE are such single points on r²SCAN+rVV10's structures, and not those methods' own minima or saddles. RPBE has no dispersion term, so can put a state that dispersion binds, as it does a large adsorbed molecule, far too high. The values on a finer k-mesh are single points on the same structures. Short launches in RPBE start each run, seed its spins, and print the charges of r²SCAN+rVV10's orbitals, which they then hold still. Their energies and forces, of which VASP can warn, aren't used.", "search": "Paths were searched with the potential PET-MAD (PET-MAD-S 1.6, learned from r²SCAN without spin), with D3(BJ) added. From 2 choices of reacting atoms it relaxed 194 poses with the bonds half made, tried to climb from 7 of them to saddles, and drove the bonds from 20 other starts, and found 20 paths, repeats included. A second learned potential made 122 further searches for saddles and relaxed 200 poses of the adsorbed gas. The path that is given began as the second potential's proposal. 5 of the lowest paths were then tried in DFT. The record gives one that runs downhill from the gas if there is one, and otherwise the lowest, preferring those without side reactions. Each saddle has a negative curvature in DFT, and was followed down on both sides. A lower path, or another reaction altogether, may exist. Any barrier between the gas and the path's start wasn't searched for in DFT. For the product, DFT also began from a like step's form, with this step's elements put in and relaxed on a learned potential.", "clusters": "A value “on a cluster” is the slab's in HSE06-D3(BJ), plus the named method's less HSE06-D3(BJ)'s on C6H19N3O2SiZr, which is cut from each structure around the reacting atoms, with H on its 7 cut bonds. A gas is its own cluster. Those runs are PySCF's, all-electron and scalar-relativistic (X2C), with density fitting and no counterpoise correction. The functionals are in x2c-TZVPPall with added diffuse functions, and the VV10 and rVV10 terms are evaluated on densities that were converged without them. Whatever the cluster leaves out, such as most of a molecule's binding by dispersion, stays the hybrid's. As a test of the cut, the change from r²SCAN+rVV10 to HSE06-D3(BJ) in the barrier differs by 0.07 eV between cluster and slab, or 4% of that value. In six other cases, ωB97M-V's values on a cluster lay a mean 0.07 eV (6%) from its values on the whole slab in our DFT code, mostly binding more, and 0.19 eV (25%) for one adsorption.", "zero_point_terms": "They are harmonic, from the vibrations of 15 atoms at and around the reacting bonds, with all the others held. Each is for r²SCAN+rVV10's own states, and needn't suit a method whose value is between others. DFT's are from central differences of 0.03 Å, which soften the turning of an X–H, so that a free H₂'s or HF's reads up to about 200i cm⁻¹. "}, "known_errors": ["This sort of step missed our check against measurements. Against 4 measured apparent activation energies, of silanes with silica's OH and of water with Al–CH₃, with zero-point terms added, r²SCAN+rVV10 was off by 0.27 eV on average (31% of their mean size), and too low in 2. On the same structures the error was 0.26 eV (30%) in HSE06-D3(BJ), 0.28 eV (33%) in rev-vdW-DF2, 0.48 eV (56%) in RPBE. Of 5 differences over 0.3 eV between those cases, r²SCAN+rVV10 had the right sign in 3, and was off by 0.45 eV (55%) on average. One reference was measured in supercritical CO₂, and one is our slope through two measured rates. No barrier of a metal precursor, or on a nitride, was checked. As a rough test of energies, one molecule's ligand exchanges in r²SCAN+rVV10 released this share of a whole cycle's measured heat, which includes the film's condensation: 72% for Al₂O₃. These checks, and any counts of repeated searches, are from calculations in our DFT code, another code. On our DFT code's structures for 81 cases, VASP's barriers and energies differed from that code's by a mean 0.016 eV in r²SCAN+rVV10 (1.4% of their mean size), by 0.009 eV or less in HSE06-D3(BJ) and RPBE (under 1%), and by 0.031 eV in rev-vdW-DF2 (3%). In the 38 quickest of 64 cases that were repeated whole, r²SCAN+rVV10's values differed by a median 0.013 eV (1%). But three of those searches ended with another path or site, and had values up to fourfold, or 1.5 eV, apart.", "In 97 random steps of this kind, searched with one potential, a second search with twice the tries found a path more than 0.1 eV lower, or one with no barrier, in 16, where barriers averaged 0.9 eV. Three slower ones hadn't ended, and neither search can find a mechanism that wasn't among its routes.", "In our DFT code, a finer k-mesh moved barriers and reaction energies by under 0.01 eV on average (under 1%), and by 0.17 eV at most.", "Energies are electronic ones, extrapolated to no smearing, with no zero-point, thermal or entropy terms and no spin–orbit coupling. They hold for this slab and coverage, and the slab's size wasn't varied for this case."], "doubts": ["Some of these results are doubtful; see the notes after them."], "reacting_bonds": {"site_and_mechanism": "at the grafted Zr, with the molecule's hydrogen going straight to the C₅H₅", "bonds_to_form": ["H142–C113", "Zr112–N141"], "bonds_to_break": ["N141–H142"], "bonds_free_to_break_or_stay": ["Zr112–C113", "Zr112–C114", "Zr112–C115", "Zr112–C116", "Zr112–C117"]}, "outcome": "One saddle was found on the path. The path's largest rise is from the adsorbed complex to the products apart.", "values": [{"quantity": "barrier", "definition": "The energy of the saddle less that of the adsorbed complex. The path itself starts 0.71 eV above the latter, and no barrier between those two was calculated.", "eV": {"r²SCAN+rVV10": 1.63, "HSE06-D3(BJ)": 1.67, "rev-vdW-DF2": 1.53, "RPBE": 1.44, "ωB97M-V on a cluster": 1.84, "r²SCAN+rVV10 on a finer k-mesh": 1.63}, "agreement": "The slab's 3 methods with dispersion span 0.14 eV, or 9% of r²SCAN+rVV10's value.", "zero_point_term_to_add_eV": {"r²SCAN+rVV10": -0.2}}, {"quantity": "saddle's energy from the gas", "definition": "The energy of the saddle less that of the reactants apart. It's negative where the saddle lies below the gas's level.", "eV": {"r²SCAN+rVV10": 0.93, "HSE06-D3(BJ)": 1.0, "rev-vdW-DF2": 0.89, "RPBE": 1.2, "ωB97M-V on a cluster": 1.18, "r²SCAN+rVV10 on a finer k-mesh": 0.93}, "agreement": "The slab's 3 methods with dispersion agree on the sign, and span 0.11 eV, or 12% of r²SCAN+rVV10's value. RPBE, without dispersion, has the same sign as r²SCAN+rVV10.", "zero_point_term_to_add_eV": {"r²SCAN+rVV10": -0.1}}, {"quantity": "reverse barrier", "definition": "The energy of the saddle less that of the path's end.", "eV": {"r²SCAN+rVV10": 0.35, "HSE06-D3(BJ)": 0.43, "rev-vdW-DF2": 0.37, "RPBE": 0.54, "ωB97M-V on a cluster": 0.66, "r²SCAN+rVV10 on a finer k-mesh": 0.35}, "agreement": "The slab's 3 methods with dispersion span 0.08 eV, or 23% of r²SCAN+rVV10's value.", "zero_point_term_to_add_eV": {"r²SCAN+rVV10": -0.08}}, {"quantity": "largest rise", "definition": "Each method's own largest rise from one state to a later one, between the reactants and the products, among the states that it calculated. In r²SCAN+rVV10 it's from the adsorbed complex to the products apart.", "eV": {"r²SCAN+rVV10": 1.81, "HSE06-D3(BJ)": 1.81, "rev-vdW-DF2": 1.66, "RPBE": 1.44, "ωB97M-V on a cluster": 1.84, "r²SCAN+rVV10 on a finer k-mesh": 1.81}, "agreement": "The slab's 3 methods with dispersion span 0.15 eV, or 8% of r²SCAN+rVV10's value.", "zero_point_term_to_add_eV": {"r²SCAN+rVV10": -0.13}}, {"quantity": "adsorption energy", "definition": "The energy of the adsorbed complex less that of the reactants apart. It's negative where the gas binds, before it reacts. Only places near the reacting sites were searched.", "eV": {"r²SCAN+rVV10": -0.7, "HSE06-D3(BJ)": -0.67, "rev-vdW-DF2": -0.64, "RPBE": -0.23, "ωB97M-V on a cluster": -0.66, "r²SCAN+rVV10 on a finer k-mesh": -0.7}, "agreement": "The slab's 3 methods with dispersion agree on the sign, and span 0.06 eV, or 9% of r²SCAN+rVV10's value. RPBE, without dispersion, has the same sign as r²SCAN+rVV10.", "zero_point_term_to_add_eV": {"r²SCAN+rVV10": 0.1}}, {"quantity": "reaction energy", "definition": "The energy of the products apart less that of the reactants apart. It's negative where the step releases energy. The surface after was relaxed from this path's end, and may not be in its lowest form.", "eV": {"r²SCAN+rVV10": 1.11, "HSE06-D3(BJ)": 1.13, "rev-vdW-DF2": 1.03, "RPBE": 0.53, "ωB97M-V on a cluster": 1.06, "r²SCAN+rVV10 on a finer k-mesh": 1.11}, "agreement": "The slab's 3 methods with dispersion agree on the sign, and span 0.10 eV, or 9% of r²SCAN+rVV10's value. RPBE, without dispersion, has the same sign as r²SCAN+rVV10.", "zero_point_term_to_add_eV": {"r²SCAN+rVV10": -0.04}}, {"quantity": "reaction energy to the lowest product found", "definition": "The same equation's energy, to the lowest product found, which DFT relaxed from a form that this or a like step had reached. This case's series take this value. Its route or site, before it relaxed: on the same anchor, with a silanol also on the Zr. In it O104 is bonded to H108, Si81 and Zr112; Zr112 is bonded to O98, N124, N133, N141 and O104; N141 is bonded to H144, H143 and Zr112.", "eV": {"r²SCAN+rVV10": 0.89, "HSE06-D3(BJ)": 0.9, "rev-vdW-DF2": 0.81, "RPBE": 0.23, "r²SCAN+rVV10 on a finer k-mesh": 0.89}, "agreement": "The slab's 3 methods with dispersion agree on the sign, and span 0.09 eV, or 10% of r²SCAN+rVV10's value. RPBE, without dispersion, has the same sign as r²SCAN+rVV10."}, {"quantity": "reaction energy before anything leaves", "definition": "The energy of the path's end less that of the reactants apart.", "eV": {"r²SCAN+rVV10": 0.58, "HSE06-D3(BJ)": 0.57, "rev-vdW-DF2": 0.52, "RPBE": 0.66, "ωB97M-V on a cluster": 0.52, "r²SCAN+rVV10 on a finer k-mesh": 0.58}, "agreement": "The slab's 3 methods with dispersion agree on the sign, and span 0.06 eV, or 10% of r²SCAN+rVV10's value. RPBE, without dispersion, has the same sign as r²SCAN+rVV10.", "zero_point_term_to_add_eV": {"r²SCAN+rVV10": -0.02}}, {"quantity": "desorption energy of what leaves", "definition": "The energy of the products apart less that of the path's end. It includes the surface's relaxation afterwards, and no barrier to it was searched for.", "eV": {"r²SCAN+rVV10": 0.53, "HSE06-D3(BJ)": 0.56, "rev-vdW-DF2": 0.5, "RPBE": -0.13, "ωB97M-V on a cluster": 0.54, "r²SCAN+rVV10 on a finer k-mesh": 0.53}, "agreement": "The slab's 3 methods with dispersion agree on the sign, and span 0.06 eV, or 11% of r²SCAN+rVV10's value. RPBE, without dispersion, has the opposite sign to r²SCAN+rVV10.", "zero_point_term_to_add_eV": {"r²SCAN+rVV10": -0.02}}], "rate_constants": {"about": "log₁₀ of rates in s⁻¹ over one saddle at one site, by harmonic transition-state theory. Each takes its method's energies, and r²SCAN+rVV10's quantum vibrations of the atoms that the zero-point terms cover, with those under 50 cm⁻¹ raised to that. The spread is that of the methods with dispersion. It isn't the whole error, since tunnelling, other paths, anharmonic motion and the other atoms' entropy are left out. None is given where a barrier is too low for the theory, or from a molecule that the method binds by under 3kT. They haven't been checked against measurements, and aren't rates of growth or etching.", "tables": [{"of": "From the gas over the saddle. It's for a free site and an ideal gas at 1 Torr, and holds while adsorbed molecules mostly desorb again. None is given where they would mostly fill the site. The products lie above this saddle, so the whole step can be far slower.", "rates": [{"celsius": 100, "log10_per_second": {"r²SCAN+rVV10": -8.3, "HSE06-D3(BJ)": -9.2, "rev-vdW-DF2": -7.8, "RPBE": -12.0, "ωB97M-V on a cluster": -11.7}, "spread_in_decades": 3.9}, {"celsius": 200, "log10_per_second": {"r²SCAN+rVV10": -5.9, "HSE06-D3(BJ)": -6.6, "rev-vdW-DF2": -5.5, "RPBE": -8.8, "ωB97M-V on a cluster": -8.6}, "spread_in_decades": 3.1}, {"celsius": 300, "log10_per_second": {"r²SCAN+rVV10": -4.3, "HSE06-D3(BJ)": -4.9, "rev-vdW-DF2": -4.0, "RPBE": -6.7, "ωB97M-V on a cluster": -6.5}, "spread_in_decades": 2.5}, {"celsius": 400, "log10_per_second": {"r²SCAN+rVV10": -3.2, "HSE06-D3(BJ)": -3.7, "rev-vdW-DF2": -2.9, "RPBE": -5.2, "ωB97M-V on a cluster": -5.0}, "spread_in_decades": 2.1}]}, {"of": "From the adsorbed complex over the saddle. The molecule can desorb instead, so this doesn't rank gases by how readily they react. The products lie above this saddle, so the whole step can be far slower.", "rates": [{"celsius": 100, "log10_per_second": {"r²SCAN+rVV10": -6.5, "HSE06-D3(BJ)": -7.1, "rev-vdW-DF2": -5.2, "RPBE": -3.9, "ωB97M-V on a cluster": -9.4}, "spread_in_decades": 4.2}, {"celsius": 200, "log10_per_second": {"r²SCAN+rVV10": -2.4, "HSE06-D3(BJ)": -2.8, "rev-vdW-DF2": -1.3, "RPBE": -0.3, "ωB97M-V on a cluster": -4.7}, "spread_in_decades": 3.4}, {"celsius": 300, "log10_per_second": {"r²SCAN+rVV10": 0.3, "HSE06-D3(BJ)": 0.0, "rev-vdW-DF2": 1.2, "RPBE": null, "ωB97M-V on a cluster": -1.6}, "spread_in_decades": 2.8}, {"celsius": 400, "log10_per_second": {"r²SCAN+rVV10": 2.2, "HSE06-D3(BJ)": 1.9, "rev-vdW-DF2": 3.0, "RPBE": null, "ωB97M-V on a cluster": 0.6}, "spread_in_decades": 2.4}]}, {"of": "Backwards from the path's end over the saddle. The molecule can desorb instead, so this doesn't rank gases by how readily they react.", "rates": [{"celsius": 100, "log10_per_second": {"r²SCAN+rVV10": 8.2, "HSE06-D3(BJ)": 7.1, "rev-vdW-DF2": 7.9, "RPBE": null, "ωB97M-V on a cluster": 4.0}, "spread_in_decades": 4.2}, {"celsius": 200, "log10_per_second": {"r²SCAN+rVV10": 8.9, "HSE06-D3(BJ)": 8.1, "rev-vdW-DF2": 8.7, "RPBE": null, "ωB97M-V on a cluster": 5.6}, "spread_in_decades": 3.3}, {"celsius": 300, "log10_per_second": {"r²SCAN+rVV10": 9.4, "HSE06-D3(BJ)": 8.7, "rev-vdW-DF2": 9.2, "RPBE": null, "ωB97M-V on a cluster": 6.6}, "spread_in_decades": 2.8}, {"celsius": 400, "log10_per_second": {"r²SCAN+rVV10": 9.7, "HSE06-D3(BJ)": 9.1, "rev-vdW-DF2": 9.6, "RPBE": null, "ωB97M-V on a cluster": 7.4}, "spread_in_decades": 2.3}]}]}, "notes": ["HSE06-D3(BJ)'s exact exchange is on VASP's coarser grid (PRECFOCK = Fast). "], "states": {"about": "All of these are r²SCAN+rVV10's, unless a key names another method. An atom's number is its place in the cell, and a bonded neighbour is any atom within about 1.3 times the sum of the covalent radii, which at a saddle can be a mere contact. Energies count from the surface before the step, with any arriving gas far away. An imaginary wavenumber is from DFT's curvature along a direction that the optimiser's model gave, so its size is roughly a lower limit. Stiff vibrations are the harmonic ones above 1300 cm⁻¹, of the atoms around the reacting bonds alone. A slab's gap and edges are those of the whole thin slab at its k-points, surface states and underside included, so they aren't the material's own. Where a molecule has no bound empty level, its LUMO is a state of its box. The dipole is the whole cell's, and is positive where its positive end is on top. Bader's charges are from VASP's smooth valence density, in basins that critic2 found, and in tests lay up to 0.23 e from those of our DFT code (about 6% of Si's, and 10% of H's). Bader's charges are left out where their basins were doubtful, and on a slab with covalent bonds between like atoms, where their signs can mislead. Hirshfeld's are on another scale, and are usually several times smaller. ", "in_order": [{"state": "the surface before the step", "is": "a minimum", "lengths_Å": {"Zr112–C113": 2.53, "Zr112–C114": 2.55, "Zr112–C115": 2.54, "Zr112–C116": 2.51, "Zr112–C117": 2.51}, "bonded_neighbours_Å": {"Zr112": "O98 2.00, N124 2.03, N133 2.13, C116 2.51, C117 2.51, C113 2.53, C115 2.54, C114 2.55, C123 2.77", "C113": "H118 1.08, C117 1.42, C114 1.42, Zr112 2.53", "C114": "H119 1.08, C115 1.41, C113 1.42, Zr112 2.55", "C115": "H120 1.08, C114 1.41, C116 1.42, Zr112 2.54", "C116": "H121 1.08, C115 1.42, C117 1.42, Zr112 2.51", "C117": "H122 1.08, C113 1.42, C116 1.42, Zr112 2.51"}, "bader_charges_e": {"Zr112": 2.34, "C113": -0.16, "C114": -0.15, "C115": -0.14, "C116": -0.14, "C117": -0.19}, "hirshfeld_charges_e": {"C113": -0.09, "C114": -0.09, "C115": -0.09, "C116": -0.09, "C117": -0.09}, "gap_eV": {"r²SCAN+rVV10": 4.05, "HSE06-D3(BJ)": 4.97}, "band_edges_from_the_vacuum_eV": {"r²SCAN+rVV10": {"highest_filled": -5.35, "lowest_empty": -1.3}, "HSE06-D3(BJ)": {"highest_filled": -5.94, "lowest_empty": -0.97}}, "dipole_e_Å": 0.49}, {"state": "the arriving gas", "is": "a molecule of NH₃", "lengths_Å": {"N141–H142": 1.01}, "stiff_vibrations_per_cm": [1663, 1665, 3449, 3570, 3574], "bonded_neighbours_Å": {"N141": "H143 1.01, H142 1.01, H144 1.01", "H142": "N141 1.01"}, "bader_charges_e": {"N141": -1.23, "H142": 0.41}, "hirshfeld_charges_e": {"N141": -0.3, "H142": 0.1}, "homo_lumo_gap_eV": {"r²SCAN+rVV10": 6.21, "HSE06-D3(BJ)": 6.75}}, {"state": "the adsorbed complex", "is": "a minimum off the path, the lowest that was found with the gas whole, which may lie at another site", "energy_eV": -0.7, "lengths_Å": {"N141–H142": 1.02, "N141–H110": 1.69, "N141–O106": 2.69}, "bonded_neighbours_Å": {"O106": "H110 1.02, Si83 1.62", "H110": "O106 1.02", "N141": "H142 1.02, H143 1.02, H144 1.02", "H142": "N141 1.02"}, "hirshfeld_charges_e": {"O106": -0.32, "H110": 0.1, "N141": -0.21, "H142": 0.1}, "gap_eV": {"r²SCAN+rVV10": 4.06, "HSE06-D3(BJ)": 4.98}, "dipole_e_Å": 0.64}, {"state": "the path's start", "is": "a minimum", "energy_eV": 0.01, "lengths_Å": {"H142–C113": 2.15, "Zr112–N141": 2.34, "N141–H142": 1.03, "Zr112–C113": 4.01, "Zr112–C114": 3.29, "Zr112–C115": 2.58, "Zr112–C116": 3.16, "Zr112–C117": 3.95}, "other_bonds_since_the_reactants": "O104–Zr112 formed"}, {"state": "the saddle", "is": "a saddle", "energy_eV": 0.93, "lengths_Å": {"H142–C113": 1.31, "Zr112–N141": 2.18, "N141–H142": 1.45, "Zr112–C113": 4.24, "Zr112–C114": 4.16, "Zr112–C115": 4.05, "Zr112–C116": 4.19, "Zr112–C117": 4.36}, "angles_deg": {"N141–H142–C113": 177, "Zr112–C113–H142": 29, "H142–N141–Zr112": 119, "C113–Zr112–N141": 35, "C114–Zr112–N141": 50, "C115–Zr112–N141": 67, "C116–Zr112–N141": 65, "C117–Zr112–N141": 48}, "imaginary_wavenumber_per_cm": 843, "bonded_neighbours_Å": {"Zr112": "O98 1.97, O104 2.41, N124 2.02, N133 2.16, N141 2.18", "C113": "H118 1.09, H142 1.31, C114 1.45, C117 1.46", "C114": "H119 1.08, C115 1.38, C113 1.45", "C115": "H120 1.08, C114 1.38, C116 1.44", "C116": "H121 1.08, C117 1.38, C115 1.44", "C117": "H122 1.08, C116 1.38, C113 1.46", "N141": "H143 1.02, H144 1.02, Zr112 2.18", "H142": "C113 1.31"}, "hirshfeld_charges_e": {"C113": -0.1, "C114": -0.07, "C115": -0.08, "C116": -0.07, "C117": -0.07, "N141": -0.33, "H142": 0.05}, "gap_eV": {"r²SCAN+rVV10": 3.64, "HSE06-D3(BJ)": 4.5}, "dipole_e_Å": 0.17, "other_bonds_since_the_reactants": "O104–Zr112 formed"}, {"state": "the path's end", "is": "a minimum", "energy_eV": 0.58, "lengths_Å": {"H142–C113": 1.1, "Zr112–N141": 2.07, "N141–H142": 3.12, "Zr112–C113": 5.24, "Zr112–C114": 5.1, "Zr112–C115": 4.8, "Zr112–C116": 4.72, "Zr112–C117": 4.97}, "bonded_neighbours_Å": {"Zr112": "O98 1.99, O104 2.50, N124 2.03, N141 2.07, N133 2.18", "C113": "H118 1.10, H142 1.10, C114 1.49, C117 1.50", "C114": "H119 1.08, C115 1.35, C113 1.49", "C115": "H120 1.08, C114 1.35, C116 1.46", "C116": "H121 1.08, C117 1.35, C115 1.46", "C117": "H122 1.08, C116 1.35, C113 1.50", "N141": "H143 1.01, H144 1.02, Zr112 2.07", "H142": "C113 1.10"}, "hirshfeld_charges_e": {"C113": -0.07, "C114": -0.04, "C115": -0.06, "C116": -0.04, "C117": -0.04, "N141": -0.42, "H142": 0.05}, "gap_eV": {"r²SCAN+rVV10": 3.58, "HSE06-D3(BJ)": 4.61}, "dipole_e_Å": 0.44, "other_bonds_since_the_reactants": "O104–Zr112 formed"}, {"state": "the surface after the step", "is": "a minimum", "lengths_Å": {"Zr112–N141": 2.09}, "stiff_vibrations_per_cm": [1546, 3443, 3546], "bonded_neighbours_Å": {"Zr112": "O98 1.98, O104 2.50, N124 2.02, N141 2.09, N133 2.17", "N141": "H143 1.01, H144 1.02, Zr112 2.09"}, "bader_charges_e": {"Zr112": 2.48, "N141": -1.44}, "hirshfeld_charges_e": {"N141": -0.42}, "gap_eV": {"r²SCAN+rVV10": 4.11, "HSE06-D3(BJ)": 4.93}, "band_edges_from_the_vacuum_eV": {"r²SCAN+rVV10": {"highest_filled": -5.29, "lowest_empty": -1.18}, "HSE06-D3(BJ)": {"highest_filled": -5.91, "lowest_empty": -0.99}}, "dipole_e_Å": 0.38, "other_bonds_since_the_reactants": "O104–Zr112 formed"}, {"state": "the leaving gas", "is": "a molecule of C₅H₆", "lengths_Å": {"H142–C113": 1.1}, "bonded_neighbours_Å": {"C113": "H118 1.10, H142 1.10, C114 1.50, C117 1.50", "C114": "H119 1.08, C115 1.35, C113 1.50", "C115": "H120 1.08, C114 1.35, C116 1.46", "C116": "H121 1.08, C117 1.35, C115 1.46", "C117": "H122 1.08, C116 1.35, C113 1.50", "H142": "C113 1.10"}, "hirshfeld_charges_e": {"C113": -0.07, "C114": -0.05, "C115": -0.06, "C116": -0.06, "C117": -0.05, "H142": 0.06}, "homo_lumo_gap_eV": {"r²SCAN+rVV10": 4.14, "HSE06-D3(BJ)": 4.99}}]}, "structures": {"about": "Positions in Å of the reacting groups and the atoms that hold them, with the vacuum along +z. The slab is periodic in its plane, so two bonded atoms may be printed a cell apart. The minima and saddles are r²SCAN+rVV10's.", "the path's start": "Zr112 2.45 11.60 15.62; C113 5.11 9.53 17.80; C114 3.99 10.26 18.20; C115 4.07 11.56 17.62; C116 5.33 11.63 16.92; C117 5.94 10.37 17.01; H118 5.31 8.50 18.05; H119 3.18 9.90 18.82; H120 3.56 12.44 18.00; H121 5.77 12.53 16.53; H122 6.89 10.10 16.58; N141 3.14 9.38 15.40; H142 3.69 9.13 16.22; H143 2.33 8.76 15.38; H144 3.72 9.14 14.59", "the saddle": "Zr112 2.58 11.61 15.42; C113 6.16 10.22 17.22; C114 5.65 11.17 18.19; C115 5.82 12.44 17.69; C116 6.57 12.35 16.47; C117 6.83 11.02 16.20; H118 6.51 9.23 17.49; H119 5.13 10.90 19.10; H120 5.48 13.36 18.15; H121 6.89 13.19 15.86; H122 7.41 10.62 15.38; N141 3.73 9.84 15.97; H142 5.01 10.00 16.64; H143 3.24 9.19 16.59; H144 4.05 9.28 15.18", "the path's end": "Zr112 2.49 11.67 15.49; C113 7.46 10.49 16.66; C114 6.99 11.24 17.87; C115 6.75 12.53 17.53; C116 7.06 12.71 16.11; C117 7.46 11.53 15.59; H118 8.46 10.05 16.80; H119 6.84 10.79 18.84; H120 6.39 13.31 18.19; H121 6.98 13.65 15.58; H122 7.80 11.36 14.57; N141 3.75 10.25 16.32; H142 6.80 9.64 16.43; H143 3.54 9.71 17.16; H144 4.37 9.69 15.75"}, "notes_on_the_results": {"doubts": ["The path's start lies 0.71 eV above the adsorbed complex. No path up to it was converged, so a higher saddle may lie there. Or a much easier way may start from that complex.", "One of the potential's lowest adsorbed complexes reacted as DFT relaxed it, by this step or another, so there may be a way with no barrier, or a deeper well before the saddle.", "The path starts where Zr112–C113 and Zr112–C117 parted already. No path up to there was converged, so a higher saddle may come first."]}, "run_times": ["search for the lowest product with the learned potential PET-MAD and D3(BJ), 2 runs (144 to 150 atoms): 508 to 1,082 s each on 16 vCPUs (AMD EPYC, Intel Xeon).", "first guesses at the step's saddles with the learned potential PET-MAD and D3(BJ), 2 runs (144 to 150 atoms): 448 to 723 s each on 16 vCPUs (AMD EPYC).", "relaxations with a learned potential, and not DFT, 3 runs (133 to 144 atoms): 39 to 78 s each on one shared H100.", "checks of the proposed structures with the learned potential PET-MAD and D3(BJ), 3 runs (144 to 150 atoms): 77 to 729 s each on 8 vCPUs (AMD EPYC, Intel Xeon).", "search for the step's paths with the learned potential PET-MAD and D3(BJ) (144 atoms): 11,544 s on 16 vCPUs (AMD EPYC).", "searches for saddles and their ends with a learned potential, and not DFT, 3 runs (144 atoms): 6 to 346 s each on one shared H100.", "single points of a molecule or a capped cluster in HSE06-D3(BJ), ωB97M-V, r²SCAN+rVV10, in a triple-zeta basis, in PySCF, 4 runs (28 to 32 atoms): 257 to 377 s each on 16 vCPUs (AMD EPYC).", "single points of a molecule or a capped cluster in HSE06-D3(BJ), ωB97M-V, r²SCAN+rVV10, in a triple-zeta basis, in PySCF, 3 runs (4 to 21 atoms): 7 to 176 s each on 8 vCPUs (Intel Xeon)."]}